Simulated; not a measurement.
{"formula": "Cu2CoSnS4", "space_group": "I-42m", "property": "the band gap as a Kohn–Sham gap plus an explicit derivative discontinuity", "method": {"name": "the GLLB-SC potential, starting from the crystal as relaxed in r²SCAN", "program": "GPAW 26.7.0", "run_in": "GLLB-SC", "in_general": "Kuisma and colleagues' potential (2010) models exact exchange, and jumps when an electron is added. It runs self-consistently on the ground state's structure, in any antiferromagnetic order, without spin–orbit coupling. Against measured gaps (Tran and Blaha's list, 2017), at measured cells, ours err by 0.35 eV without bias for 29 common s–p semiconductors. They average 0.8 eV too high for 19 wide-gap insulators, and 0.9 too low for four copper(I) compounds. GPAW gives the levels and the discontinuity, and our own scripts find the band edges. Any check in JDFTx uses pseudopotentials from an atomic solver of our own, since it can't read GPAW's files.", "caveats": ["GLLB-SC is erratic for antiferromagnets. In our tests Fe₂O₃'s gap lay 2.8 eV over the measured one, and those of MnO, Cr₂O₃, CoO and NiO 0.3 to 1.3 under."]}, "notes": ["GLLB-SC is erratic for antiferromagnets. In our tests Fe₂O₃'s gap lay 2.8 eV over the measured one, and those of MnO, Cr₂O₃, CoO and NiO 0.3 to 1.3 under. Where a second program found a gap too, that differed from GPAW's by up to 0.9 eV."], "caution": "Some of these results are doubtful; see the notes after them.", "structure": {"cell": {"a": 5.382, "c": 10.712}, "sites": [["Cu", "4d", 0, 0.5, 0.25], ["Co", "2a", 0, 0, 0], ["Sn", "2b", 0, 0, 0.5], ["S", "8i", 0.2369, 0.2369, 0.1315]], "relaxed_in": "r²SCAN", "starting_structure": "a measured one from the Crystallography Open Database"}, "values": {"band_gap_in_GLLB-SC_in_eV": 1.41, "excess_of_the_least_direct_gap_over_the_band_gap_in_GLLB-SC_in_eV": 0}, "notes_on_the_results": {"notes": ["Band gap in GLLB-SC, by GPAW, on the structure and in the magnetic order that r²SCAN gave: 1.41 eV, direct. That is in the zone of the magnetic cell, which is twice as large as the crystal's primitive cell and folds its bands. It began from free atoms with the ground state's moments, so a shell that has a choice of orbitals may have filled others than the ground state's.", "The Kohn–Sham levels lie 1.02 eV apart, and the derivative discontinuity raises the empty ones by 0.39 eV.", "Band gap in r²SCAN itself, by our DFT code in the ground state: 0.69 eV, indirect.", "Moments within atomic spheres in GLLB-SC: Co 2.54 μB (r²SCAN has 2.25)."], "on_the_method": {"caveats": ["Band gap in GLLB-SC, by GPAW, on the structure and in the magnetic order that r²SCAN gave: 1.41 eV, direct. That is in the zone of the magnetic cell, which is twice as large as the crystal's primitive cell and folds its bands. It began from free atoms with the ground state's moments, so a shell that has a choice of orbitals may have filled others than the ground state's."]}}, "run_times": {"this_calculation": ["GPAW, GLLB-SC ground state and band-edge search (16 atoms, 64 k-points, spin-polarised): 17 min on 32 vCPUs (Intel Xeon)."]}}